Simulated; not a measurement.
{"formula": "BiAt", "space_group": "C2/m", "property": "relaxed structure and formation energy", "method": {"name": "r²SCAN+rVV10", "program": "dft", "known_error": "On crystals of molecules or chains in our tests, it missed measured formation enthalpies by 0.07 eV per atom and volumes by 3% on average."}, "notes": ["A learned potential took the relaxation's first steps, and DFT finished it. No distortion of lower symmetry was looked for, except any that an order of spins or orbitals brings, so the crystal may be unstable against one.", "The hull is built from a list of measured and predicted phases of these elements, in the same method. Most of those were relaxed by a learned potential and then loosely by DFT, which in a few left the potential's cell as it was.", "A label such as Bi1 counts that element's sites, in the structure's order.", "Nearly all the compounds of At from which the hull is built are copies of like elements' compounds, so a missing competing phase is likelier than usual.", "Spin–orbit coupling, left out unless a result names it, is strong in At. In our r²SCAN tests it raised four astatides' formation energies by 0.2 eV per At atom, lowered KAtF₄'s by as much, and narrowed the astatides' gaps by up to 0.9 eV.", "Astatine has no stable isotope, so this crystal is radioactive.", "Without spin–orbit coupling, the gap in r²SCAN+rVV10 of a compound of Pb, Bi or Po can be far wider than the real one, as it is in PbTe and Bi₂Te₃.", "With spin–orbit coupling a gap in r²SCAN+rVV10 is usually too narrow, so it needn't be nearer the real one than the gap without."], "caution": "Some of these results are doubtful; see the notes after them.", "values": {"formation_energy_eV_per_atom": -0.224, "energy_above_hull_meV_per_atom": 13, "band_gap_eV": 0.56, "gap_is_direct": true, "least_direct_gap_eV": 0.56, "density_g_per_cm3": 8.25, "volume_Å3_per_atom": 42.18, "magnetic_order": "none", "formation_energy_with_spin_orbit_eV_per_atom": -0.151, "band_gap_with_spin_orbit_eV": 0.0, "states_at_fermi_level_with_spin_orbit_per_eV_per_atom": 0.016, "dimensions_of_bonding": 1, "is_polar": false, "nearest_neighbours_Å": {"Bi–Bi": 3.04, "Bi–At": 3.19}, "neighbours": {"Bi1": "3 Bi (2 at 3.04 and 1 at 3.06 Å) and 1 At at 3.86 Å [2 more At at 4.04 Å]", "Bi2": "1 Bi at 3.06 Å and 4 At (2 at 3.19 and 2 at 3.21 Å) [BiAt₄, all to one side, with angles of 87, 88, 92 and 173°]", "At1": "4 Bi (2 at 3.21, 1 at 3.86 and 1 at 3.96 Å, the nearest two 87° apart)", "At2": "2 Bi at 3.19 Å (88° apart)"}, "lowest_mixture_of_other_formulas": [{"formula": "BiAt3", "space_group": "R-3", "share_of_atoms": 0.667, "formation_energy_eV_per_atom": -0.355, "structure_is_by_analogy": true}, {"formula": "Bi", "share_of_atoms": 0.333}], "energy_above_that_mixture_meV_per_atom": 13}, "structure": {"cell": {"a": 15.013, "b": 4.419, "c": 10.693, "beta": 107.94}, "sites": [["Bi", "4i", 0.1788, 0, 0.4899], ["Bi", "4i", 0.203, 0, 0.7851], ["At", "4i", 0.136, 0, 0.1151], ["At", "4i", 0.4577, 0, 0.2802]], "relaxed_in": "r²SCAN+rVV10", "before_relaxation": {"source": "a guess, made by putting other elements into another crystal's structure, with its cell estimated from like compounds, by learned potentials and a fit to DFT's volumes", "space_group": "C2/m", "cell": {"a": 15.433, "b": 4.428, "c": 10.886, "beta": 105.74}, "sites": [["Bi", "4i", 0.1806, 0, 0.4893], ["Bi", "4i", 0.1939, 0, 0.7801], ["At", "4i", 0.1472, 0, 0.1256], ["At", "4i", 0.465, 0, 0.2859]]}}, "notes_on_the_results": {"notes": ["The values with spin–orbit coupling rest on a further run, with no atom moved. All the others leave it out. In our tests on four compounds of Pb, formation energies lay 0.12 eV per atom below measured enthalpies on average without the coupling, and 0.03 below with it. The states at the Fermi level that it has with the coupling are averaged over about 0.1 eV, and the mesh of k-points doesn't resolve so few.", "With a gap as narrow as this crystal's, r²SCAN+rVV10 can put the wrong valley lowest, as it does in Ge.", "The strongest bonds, judged by their lengths, form chains, and the shortest contact between those is Bi–At at 3.96 Å.", "The formation energy is relative to rhombohedral Bi and solid At₂ (a calculated form, as the solid has never been made).", "Another structure of this formula, one built by analogy with a form of BiI, in space group C2/m too, lies 2 meV per atom above the crystal, which counts as a tie, and has nearly the same volume.", "The relaxed crystal is itself among the listed phases, one built by analogy with a form of BiI.", "No moments survive from a start with parallel spins.", "The band gap is direct, at the zone-boundary point k = (1, 0, 0). Here k is in the reciprocal axes of the conventional cell.", "With spin–orbit coupling any gap is at most 0.02 eV."]}, "run_times": {"relaxation_and_ground_state": ["The learned potential PET-MAD, first guess at the structure, which DFT may not use (8 atoms): 10 s on 4 vCPUs (AMD EPYC).", "r²SCAN+rVV10 single point, 2 runs (8 atoms): 35 s (36 k-points) and 95 s (30 k-points, spin-polarised) on 4 vCPUs (Intel Xeon).", "r²SCAN+rVV10 relaxation (8 atoms, 30 k-points, 28 steps): 13 min on 4 vCPUs (Intel Xeon).", "r²SCAN+rVV10 relaxation (8 atoms, 120 k-points, 20 steps): 1.8 min on 16 vCPUs (AMD EPYC).", "r²SCAN+rVV10 single point with band energies (8 atoms, 81 k-points, bands at 132 k-points): 41 s on 16 vCPUs (Intel Xeon).", "r²SCAN+rVV10 single point with band energies (8 atoms, 81 k-points, bands at 12 k-points): 50 s on 4 vCPUs (Intel Xeon).", "r²SCAN+rVV10+SOC single point with band energies (8 atoms, 36 k-points, bands at 10 k-points): 26 s on 16 vCPUs (AMD EPYC).", "r²SCAN+rVV10+SOC single point with density of states (8 atoms, 60 k-points, 480-point k-mesh for the density of states): 2.2 min on 16 vCPUs (AMD EPYC).", "Together these used 2.5 vCPU-hours."]}}